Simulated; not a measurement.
{"material": "amorphous Si₇₃H₁₈O₉ at 2.255 g/cm³", "family": "covalent amorphous films", "design": {"base": "Si", "second": "H", "second_percent": 18, "third": "O", "third_percent": 9, "fourth": null, "fourth_percent": 0, "packing": 99}, "nominal_atomic_percent": {"H": 18.0, "O": 9.0, "Si": 73.0}, "method": "Learned potentials (NEPs) cooled 6 melts of about 111 atoms (starting temperature 2300 to 2700 K) at 4.9 to 95 K/ps, at the design's density. Of several coolings of each, the amorphous one of lowest energy was annealed by the learned potential PET-MAD. The amorphous ones were 6 from NEP89. r²SCAN+rVV10 then relaxed each glass's atoms at 0 K. Springs hindered gas molecules from forming while it was hot, and O from bonding to C or H. The density is an input. So fast a quench leaves far more dangling bonds than a real film has, and the composition may really crystallise or unmix. VASP then calculated the cells in r²SCAN+rVV10 at one k-point, without spin. A cell counts as relaxed if no force is over 0.15 eV/Å. A learned potential proposes how the ions follow a strain or a field, and directions in which it slides are pinned. That can leave one cell's modulus a fifth too high. The moduli are Voigt's averages, an upper bound. Neighbours are counted within 0.4 Å of the sum of their covalent radii but not across four-membered rings, and their means are over the atoms other than hydrogen. The mean bond length averages each kind of bond's median, and leaves out bonds to hydrogen. The formation energy is from the elements' crystals and molecules, whose runs had their own cutoff and k-meshes, with no correction. The electrons' responses are plain r²SCAN's. The spectrum is of independent electrons on a finer mesh, with the empty bands raised by HSE06's shift. The index is at 633 nm, from ε∞ in a finite field, with that spectrum's dispersion. A defect's absorption can pull a cell's index below √ε∞.", "check_against_measurements": {"summary": "Against measurements on deposited films, at their measured densities, this method's mean error, and its root-mean-square error in a change, were: Young's modulus 15% high and 31% (9 cases, and 4 with no value); index 31% high and 76% (10 cases, and 7 with no value); dielectric constant κ 4% low and 23% (13 cases, and 1 with no value). Over amorphous materials of all sorts, they were 1% high and 2% for 50 bond lengths, and 1% high and 13% for 53 coordination numbers. The index did no better than predicting no change. No formation energy or thermal conductivity was compared.", "properties": {"Young's modulus": {"bar": "missed, with an error in a change of 31%, against a bar of 22% and 143% for predicting no change", "least_change_taken_as_resolved": "37%"}, "dielectric constant κ": {"bar": "missed, with an error in a change of 23%, against a bar of 15% and 40% for predicting no change", "least_change_taken_as_resolved": "27%"}, "mean bond length": {"bar": "missed, with an error in a change of 2.7% among films, against a bar of 2% and 22% for predicting no change", "least_change_taken_as_resolved": "4%"}, "mean coordination number": {"bar": "missed, with an error in a change of 13% (15% among films), against a bar of 10% and 69% for predicting no change", "least_change_taken_as_resolved": "17%"}}, "failed": {"refractive index": "an error in a change of 76%, against a bar of 3.5% and 18% for predicting no change"}}, "density_g_per_cm3": {"mean": 2.255, "standard_error": 0.0, "cells": 6}, "youngs_modulus_gpa": {"mean": 94.355, "standard_error": 1.86, "cells": 6}, "refractive_index": {"mean": 3.616, "standard_error": 0.024, "cells": 2}, "static_dielectric_constant": {"mean": 13.371, "standard_error": 0.077, "cells": 2}, "mean_coordination": {"mean": 3.779, "standard_error": 0.004, "cells": 6}, "mean_bond_length_angstrom": {"mean": 2.251, "standard_error": 0.003, "cells": 6}, "formation_energy_ev_per_atom": {"mean": -0.161, "standard_error": 0.008, "cells": 6}, "pressure_gpa": {"mean": 2.764, "standard_error": 0.178, "cells": 6}, "reuss_lower_bound_on_youngs_modulus_gpa": 92.267, "neighbours": {"H": {"Si": {"number": 1.025, "median_distance_angstrom": 1.487}}, "O": {"Si": {"number": 2.0, "median_distance_angstrom": 1.636}}, "Si": {"H": {"number": 0.253, "median_distance_angstrom": 1.487}, "O": {"number": 0.246, "median_distance_angstrom": 1.636}, "Si": {"number": 3.499, "median_distance_angstrom": 2.338}}}, "notes_on_the_results": {"remarks": ["Cell 2 gave no response to a field. Its gap in r²SCAN is under 0.25 eV, which is too narrow for a finite field.", "Cell 4 gave no response to a field. Its gap in r²SCAN is under 0.25 eV, which is too narrow for a finite field.", "HSE06's highest filled and lowest empty levels at Γ, which may be a defect's, lie 0.83, 0.15, 0.81, 0.43 eV apart in the cells. It puts the six levels on each side of the gap 0.38 eV further apart, on average, than r²SCAN does.", "The cells' own indices are 3.592, 3.641.", "These cells' mean spectrum absorbs at the index's wavelength (α is about 100,000 cm⁻¹), so that figure is the real part."]}, "run_times": ["melt and quenches on learned NEPs in LAMMPS, and an anneal on PET-MAD-S 1.6, 6 runs (111 to 112 atoms): 6,945 to 14,576 s each on 4 vCPUs (AMD EPYC).", "r²SCAN+rVV10 relaxation in VASP, 6 runs (111 to 112 atoms): 700 to 1,402 s each on 16 vCPUs (AMD EPYC, Intel Xeon).", "r²SCAN response to a field in VASP, 2 runs (111 to 112 atoms): 2,200 to 2,841 s each on 16 vCPUs (AMD EPYC).", "r²SCAN+rVV10 force constants in VASP, 2 runs (111 to 112 atoms): 754 to 1,634 s each on 16 vCPUs (AMD EPYC).", "r²SCAN+rVV10 elastic constants in VASP, 6 runs (111 to 112 atoms): 1,068 to 1,833 s each on 16 vCPUs (AMD EPYC, Intel Xeon).", "HSE06 levels in VASP, 4 runs (111 to 112 atoms): 145 to 1,057 s each on 16 vCPUs (AMD EPYC, Intel Xeon).", "r²SCAN optical spectrum in VASP, 4 runs (111 to 112 atoms): 513 to 1,178 s each on 16 vCPUs (AMD EPYC, Intel Xeon).", "r²SCAN response to a field in VASP, with no result, 2 runs: 94 to 95 s each on 16 vCPUs (AMD EPYC)."]}